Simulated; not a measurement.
{"formula": "Rb2SiOS2", "space_group": "C2/m", "property": "band gap", "method": {"name": "HSE06, without phonons or spin–orbit coupling, but for the values that name the coupling", "program": "dft", "known_error": "In our tests on crystals other than halides to which it gave 4 to 6 eV, HSE06 missed 14 measured band gaps by 0.4 eV on average, nearly always too narrow, and 28 edges of absorption by as much, either way."}, "notes": ["Coordinates of k are in the reciprocal axes of the conventional cell."], "values": {"band_gap_eV": 4.58, "gap_type": "indirect", "valence_top_at": "zone-boundary point k = (1, 0, −0.5)", "conduction_bottom_at": "Γ", "least_direct_gap_eV": 4.63, "least_direct_gap_at": "Γ", "band_gap_with_spin_orbit_eV": 4.58}, "structure": {"cell": {"a": 13.366, "b": 6.597, "c": 9.379, "beta": 129.75}, "sites": [["Rb", "4i", 0.0683, 0, 0.3239], ["Rb", "4i", 0.2966, 0, 0.1956], ["Si", "4i", 0.3976, 0, 0.8409], ["O", "4g", 0, 0.3188, 0], ["S", "4i", 0.2177, 0, 0.7775], ["S", "4i", 0.3928, 0, 0.6161]], "relaxed_in": "r²SCAN+rVV10", "starting_structure": "a calculated one, made by putting other elements into a structure from the Materials Project or the Crystallography Open Database and relaxing it with the learned potential PET-OMat"}, "ground_state": {"method": "r²SCAN+rVV10", "program": "dft", "energy_above_hull_meV_per_atom": 50, "band_gap_eV": 3.93, "magnetic_order": "none"}, "notes_on_the_results": {"notes": ["Spin–orbit coupling doesn't change the gap in r²SCAN on this structure, and so is taken not to change HSE06's."]}, "run_times": {"this_property": ["HSE06 single point with band energies (12 atoms, 18 k-points, bands at 4 k-points): 11 s on 16 vCPUs (AMD EPYC).", "r²SCAN single point, 2 runs (12 atoms): 7 s (36 k-points) and 14 s (144 k-points) on 4 vCPUs (AMD EPYC).", "r²SCAN single point with band energies (12 atoms, 36 k-points, bands at 84 k-points): 8 s on 16 vCPUs (AMD EPYC).", "r²SCAN single point with band energies (12 atoms, 36 k-points, bands at 34 k-points): 15 s on 4 vCPUs (AMD EPYC).", "r²SCAN+SOC single point with band energies (12 atoms, 36 k-points, with a search for the band edges over many further k-points): 15 s on 16 vCPUs (AMD EPYC).", "Together these used 11 vCPU-minutes.", "Of these, the runs added for a study of the band edges with spin–orbit coupling (methods run: r²SCAN, r²SCAN+SOC) used 8.5 vCPU-minutes.", "A calculation may also rest on runs that weren't added for it."]}}